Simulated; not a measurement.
{"formula": "ScZr3In4", "space_group": "P4/mmm", "property": "relaxed structure and formation energy", "method": {"name": "r²SCAN", "program": "dft", "known_error": "On alloys and other crystals with few anions or none in our tests, it missed measured formation enthalpies by 0.05 eV per atom and volumes by 1.5% on average. Its competing phases and elements may have used any of our builds. Put on one zero, their energies agreed within 0.13 meV per atom in nine of ten, but about one magnetic run in fifty ended in another state."}, "notes": ["A learned potential took the relaxation's first steps, and DFT finished it. No distortion of lower symmetry was looked for, except any that an order of spins or orbitals brings, so the crystal may be unstable against one.", "The hull is built from a list of measured and predicted phases of these elements, in the same method. Most of those were relaxed by a learned potential and then loosely by DFT, which in a few left the potential's cell as it was.", "In our tests the cohesive energies of 22 transition metals missed by 0.4 eV per atom on average, and a compound carries its elements' errors in proportion.", "The states at the Fermi level are averaged over about 0.1 eV.", "A label such as Zr1 counts that element's sites, in the structure's order.", "The formation energy is relative to hcp Sc (ferromagnetic in r²SCAN, unlike the real metal; the moments lower that metal by about 40 meV per Sc atom), ω-Zr (lower in r²SCAN than its usual form) and tetragonal In.", "Our list of phases has no other structure of this formula, so none was compared.", "r²SCAN can give a metal moments that are too large, or that the real one lacks, and can choose the wrong order."], "caution": "Some of these results are doubtful; see the notes after them.", "structure": {"cell": {"a": 3.156, "c": 17.673}, "sites": [["Sc", "1a", 0, 0, 0], ["Zr", "1b", 0, 0, 0.5], ["Zr", "2g", 0, 0, 0.2508], ["In", "2h", 0.5, 0.5, 0.1252], ["In", "2h", 0.5, 0.5, 0.3753]], "relaxed_in": "r²SCAN", "before_relaxation": {"source": "a calculated one from the Alexandria database", "space_group": "P4/mmm", "cell": {"a": 3.163, "c": 17.767}, "sites": [["Sc", "1a", 0, 0, 0], ["Zr", "1b", 0, 0, 0.5], ["Zr", "2g", 0, 0, 0.2513], ["In", "2h", 0.5, 0.5, 0.1252], ["In", "2h", 0.5, 0.5, 0.3756]]}}, "values": {"formation_energy_eV_per_atom": -0.465, "energy_above_hull_meV_per_atom": 0, "cohesive_energy_eV_per_atom": 4.3, "band_gap_eV": 0.0, "states_at_fermi_level_per_eV_per_atom": 0.56, "unenhanced_sommerfeld_coefficient_mJ_per_K2_per_mol_of_atoms": 1.33, "density_g_per_cm3": 7.34, "volume_Å3_per_atom": 22.0, "magnetic_order": "ferromagnetic", "kind_of_order_is_decided_in_this_method": false, "net_moment_μB_per_formula_unit": 0.55, "dimensions_of_bonding": 3, "is_polar": false, "nearest_neighbours_Å": {"Zr–In": 3.13, "Sc–In": 3.14}, "neighbours": {"Sc": "8 In at 3.14 Å and 4 Sc at 3.16 Å [cuboctahedron]", "Zr1": "8 In at 3.14 Å and 4 Zr at 3.16 Å [cuboctahedron]", "Zr2": "8 In (4 at 3.13 and 4 at 3.15 Å) and 4 Zr at 3.16 Å [cuboctahedron]", "In1": "4 Sc at 3.14 Å, 4 Zr at 3.15 Å and 4 In at 3.16 Å [cuboctahedron]", "In2": "8 Zr (4 at 3.13 and 4 at 3.14 Å) and 4 In at 3.16 Å [cuboctahedron]"}, "lowest_mixture_of_other_formulas": [{"formula": "ZrIn", "space_group": "P4/mmm", "share_of_atoms": 0.688, "formation_energy_eV_per_atom": -0.434, "structure_is_from": "the Materials Project"}, {"formula": "Sc4ZrIn5", "space_group": "P4/mmm", "share_of_atoms": 0.312, "formation_energy_eV_per_atom": -0.532, "structure_is_from": "Alexandria"}], "energy_above_that_mixture_meV_per_atom": 0}, "notes_on_the_results": {"notes": ["The relaxed crystal is itself among the listed phases, one from Alexandria.", "The magnetic order is undecided, since the lowest states are too close to rank with confidence."]}, "run_times": {"relaxation_and_ground_state": ["The learned potential PET-MAD, first guess at the structure, which DFT may not use (8 atoms): 12 s on 4 vCPUs (Intel Xeon).", "r²SCAN single point, 7 runs (8 atoms): from 9 s (324 k-points, light settings) to 34 s (484 k-points, spin-polarised) on 4 vCPUs (AMD EPYC), summing to 2.3 min.", "r²SCAN single point, 7 runs (spin-polarised): from 10 s (8 atoms, 648 k-points, light settings) to 69 s (32 atoms, 128 k-points, light settings) on 16 vCPUs (AMD EPYC), summing to 3.4 min.", "r²SCAN relaxation (8 atoms, 288 k-points, spin-polarised, 4 steps): 16 s on 16 vCPUs (AMD EPYC).", "r²SCAN single point, 3 runs (spin-polarised, light settings): from 19 s (16 atoms, 196 k-points) to 89 s (32 atoms, 128 k-points) on 16 vCPUs (AMD EPYC), summing to 2.2 min.", "r²SCAN single point with band energies (8 atoms, 484 k-points, bands at 151 k-points, spin-polarised): 17 s on 16 vCPUs (AMD EPYC).", "Together these used 1.8 vCPU-hours."]}}